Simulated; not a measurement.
{"formula": "LaAu2Ge2", "space_group": "I4/mmm", "property": "sound speeds, the Debye temperature, and rough estimates of the thermal conductivity", "method": {"name": "Christoffel's equation for sound, starting from the crystal as relaxed in r²SCAN+D4", "program": "dft", "run_in": "r²SCAN+D4", "by_quantity": ["Debye temperature, longitudinal speed of sound, transverse speed of sound: r²SCAN+D4, from the elastic constants"], "in_general": "The elastic constants, from strained cells in the ground state's own method, give the speeds and the Debye temperature. Cahill's model gives the conductivity of a glass, and Slack's formula a rough one for the crystal, with no scattering calculated and the anharmonicity guessed from Poisson's ratio. In our test on 51 measured crystals, with r²SCAN's elastic constants, Slack's was typically off by a factor of 2.6, either way. The ground state's own program gives the stresses. Our own scripts fit the elastic constants to them, and apply the published formulas."}, "caution": "Some of these results are doubtful; see the notes after them.", "structure": {"cell": {"a": 4.452, "c": 10.461}, "sites": [["La", "2a", 0, 0, 0], ["Au", "4d", 0, 0.5, 0.25], ["Ge", "4e", 0, 0, 0.3827]], "relaxed_in": "r²SCAN+D4", "starting_structure": "a calculated one from the Alexandria database"}, "values": {"longitudinal_sound_speed_of_a_polycrystal_in_km/s": 3.78, "shear_sound_speed_of_a_polycrystal_in_km/s": 1.89, "Debye_mean_of_the_sound_speeds_in_km/s": 2.11, "highest_sound_speed_in_any_direction_in_km/s": 3.97, "lowest_sound_speed_in_any_direction_in_km/s": 1.53, "acoustic_impedance_of_a_polycrystal_in_MRayl": 41.1, "Debye_temperature_from_the_elastic_constants_in_K": 229, "least_lattice_thermal_conductivity_at_300_K_by_Cahill's_model_in_W/(m_K)": 0.53, "lattice_thermal_conductivity_at_300_K_by_Slack's_formula_in_W/(m_K)": null}, "notes_on_the_results": {"notes": ["Sound, from the elastic constants by the DFT code's r²SCAN+D4: in a polycrystal 3.78 km/s lengthwise and 1.89 in shear, from a bulk modulus of 103 GPa, a shear modulus of 39.0 GPa and a density of 10.86 g/cm³. Its acoustic impedance is 41.1 MRayl.", "The three waves' speeds in km/s are 3.84, 2.10 and 1.53 along a; 3.80, 2.10 and 2.10 along c. Over all directions they range from 1.53 to 3.97.", "Debye temperature: 229 K, from a mean speed of 2.11 km/s, which is over the single crystal's directions and weights the slowest waves most.", "Cahill's model gives 0.53 W/(m K) at 300 K for the conductivity that its lattice would have as a glass, which is roughly the least that it could have.", "In r²SCAN+D4 it is a metal, whose electrons carry and scatter heat, so Slack's estimate is left out.", "A strain moves atoms by up to 0.07 Å, so a constant may depend on the strain's size.", "A scan of these strained cells with the program dftd4 found no sharp step in D4."]}, "run_times": {"this_calculation": ["r²SCAN+D4 relaxation in a fixed cell for the elastic constants, 5 runs (5 atoms, 15×15×15 k-mesh): from 43 s (3 steps) to 2.9 min (6 steps) on 16 vCPUs (AMD EPYC), summing to 7.7 min.", "r²SCAN+D4 single point for the elastic constants (5 atoms, 15×15×15 k-mesh): 18 s on 4 vCPUs (AMD EPYC).", "dftd4, D4 dispersion coefficients under strain (5 atoms): 1 s on 4 vCPUs (Intel Xeon).", "Together these used 2.1 vCPU-hours."]}}